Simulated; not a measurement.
{"formula": "La4PdSi3", "space_group": "Pmm2", "property": "relaxed structure and formation energy", "method": {"name": "r²SCAN", "program": "dft", "known_error": "On alloys and other crystals with few anions or none in our tests, it missed measured formation enthalpies by 0.05 eV per atom and volumes by 1.5% on average. Its competing phases and elements may have used any of our builds. Put on one zero, their energies agreed within 0.13 meV per atom in nine of ten, but about one magnetic run in fifty ended in another state."}, "notes": ["A learned potential took the relaxation's first steps, and DFT finished it. No distortion of lower symmetry was looked for, except any that an order of spins or orbitals brings, so the crystal may be unstable against one.", "The hull is built from a list of measured and predicted phases of these elements, in the same method. Most of those were relaxed by a learned potential and then loosely by DFT, which in a few left the potential's cell as it was.", "In our tests the cohesive energies of 22 transition metals missed by 0.4 eV per atom on average, and a compound carries its elements' errors in proportion.", "The states at the Fermi level are averaged over about 0.1 eV.", "A label such as La1 counts that element's sites, in the structure's order.", "The formation energy is relative to double hcp La, fcc Pd (ferromagnetic in r²SCAN, unlike the real metal; the moments lower that metal by about 10 meV per Pd atom) and diamond Si.", "Our list of phases has no other structure of this formula, so none was compared."], "caution": "Some of these results are doubtful; see the notes after them.", "structure": {"cell": {"a": 4.117, "b": 4.446, "c": 11.428}, "sites": [["La", "1a", 0, 0, 0], ["La", "1b", 0, 0.5, 0.497], ["La", "1c", 0.5, 0, 0.284], ["La", "1d", 0.5, 0.5, 0.7764], ["Pd", "1a", 0, 0, 0.708], ["Si", "1b", 0, 0.5, 0.205], ["Si", "1c", 0.5, 0, 0.5726], ["Si", "1d", 0.5, 0.5, 0.0771]], "relaxed_in": "r²SCAN", "before_relaxation": {"source": "a calculated one from the Alexandria database", "space_group": "Pmm2", "cell": {"a": 4.106, "b": 4.453, "c": 11.352}, "sites": [["La", "1a", 0, 0, 0], ["La", "1b", 0, 0.5, 0.4981], ["La", "1c", 0.5, 0, 0.2819], ["La", "1d", 0.5, 0.5, 0.7768], ["Pd", "1a", 0, 0, 0.7065], ["Si", "1b", 0, 0.5, 0.2058], ["Si", "1c", 0.5, 0, 0.5689], ["Si", "1d", 0.5, 0.5, 0.0739]]}}, "values": {"formation_energy_eV_per_atom": -0.779, "energy_above_hull_meV_per_atom": 53, "cohesive_energy_eV_per_atom": 5.01, "band_gap_eV": 0.0, "states_at_fermi_level_per_eV_per_atom": 0.62, "unenhanced_sommerfeld_coefficient_mJ_per_K2_per_mol_of_atoms": 1.47, "density_g_per_cm3": 5.92, "volume_Å3_per_atom": 26.15, "magnetic_order": "ferrimagnetic", "kind_of_order_is_decided_in_this_method": false, "net_moment_μB_per_formula_unit": 0.09, "dimensions_of_bonding": 3, "is_polar": true, "nearest_neighbours_Å": {"Si–Si": 2.52, "Pd–Si": 2.57, "La–Pd": 3.13, "La–Si": 3.15}, "neighbours": {"La1": "6 Si (4 at 3.16 and 2 at 3.23 Å), 1 Pd at 3.34 Å and 6 La (2 at 3.84 and 4 at 3.96 Å)", "La2": "5 Si (4 at 3.15 and 1 at 3.34 Å), 2 Pd at 3.28 Å and 6 La (2 at 3.80 and 4 at 3.89 Å)", "La3": "7 Si (4 at 3.16, 2 at 3.25 and 1 at 3.30 Å) and 6 La (2 at 3.84 and 4 at 3.89 Å)", "La4": "4 Pd at 3.13 Å, 3 Si (2 at 3.22 and 1 at 3.44 Å) and 6 La (2 at 3.80 and 4 at 3.96 Å)", "Pd": "2 Si at 2.57 Å (106° apart) and 7 La (4 at 3.13, 2 at 3.28 and 1 at 3.34 Å)", "Si1 and Si3": "2 Si at 2.52 Å (109° apart) and 7 La at 3.16 to 3.44 Å", "Si2": "2 Pd at 2.57 Å (106° apart) and 7 La (4 at 3.15, 2 at 3.22 and 1 at 3.30 Å)"}, "lowest_mixture_of_other_formulas": [{"formula": "La4Si3", "space_group": "I-43d", "share_of_atoms": 0.656, "formation_energy_eV_per_atom": -0.762, "structure_is_by_analogy": true}, {"formula": "LaPdSi", "space_group": "P2_1/c", "share_of_atoms": 0.281, "formation_energy_eV_per_atom": -0.994, "structure_is_from": "the Materials Project"}, {"formula": "LaPd", "space_group": "Cmcm", "share_of_atoms": 0.062, "formation_energy_eV_per_atom": -0.844, "structure_is_from": "the Materials Project"}], "energy_above_that_mixture_meV_per_atom": 53}, "notes_on_the_results": {"notes": ["The relaxed crystal is itself among the listed phases, one from Alexandria.", "The magnetic order is undecided, since the lowest states are too close to rank with confidence. DFT often gives a metal weak moments that the real one lacks, so this one's may not be real."]}, "run_times": {"relaxation_and_ground_state": ["The learned potential PET-MAD, first guess at the structure, which DFT may not use (8 atoms): 10 s on 4 vCPUs (AMD EPYC).", "r²SCAN single point, 11 runs: from 16 s (8 atoms, 50 k-points, spin-polarised) to 3.4 min (16 atoms, 96 k-points, spin-polarised, light settings) on 4 vCPUs, summing to 16 min.", "r²SCAN single point, 5 runs (spin-polarised): from 26 s (8 atoms, 432 k-points) to 3.6 min (32 atoms, 48 k-points, light settings) on 16 vCPUs (AMD EPYC), summing to 7.1 min.", "r²SCAN relaxation, 2 runs (spin-polarised): 32 s (8 atoms, 192 k-points, 6 steps) and 43 s (16 atoms, 98 k-points, 4 steps) on 16 vCPUs (AMD EPYC).", "r²SCAN single point with band energies (8 atoms, 504 k-points, bands at 207 k-points, spin-polarised): 31 s on 16 vCPUs (AMD EPYC).", "Together these used 3.4 vCPU-hours."]}}